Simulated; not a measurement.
{"formula": "BaZn4Ga2", "space_group": "Cmmm", "property": "electric field gradients and quadrupole couplings", "method": {"name": "r²SCAN", "program": "dft", "known_error": "In our tests on 74 crystals, 83 quadrupole couplings of various elements lay typically 10% from the measured ones, and within 25% four times in five, though small ones can be far off."}, "notes": ["The gradients are for atoms at rest. Vzz is the tensor's principal value of largest size. A coupling is the size of eQVzz/h, for the isotope's tabulated quadrupole moment Q (Stone, IAEA, INDC(NDS)-0833, 2021). A site's number counts its element's sites in the structure's order."], "caution": "Some of these results are doubtful; see the notes after them.", "structure": {"cell": {"a": 4.369, "b": 14.429, "c": 4.366}, "sites": [["Ba", "2a", 0, 0, 0], ["Zn", "4i", 0, 0.3052, 0], ["Zn", "4j", 0, 0.1919, 0.5], ["Ga", "4j", 0, 0.4028, 0.5]], "relaxed_in": "r²SCAN", "starting_structure": "a calculated one from the Alexandria database"}, "values": {"sites": {"Ba": {"Vzz_1e21_V_per_m2": 1.78, "asymmetry": 0.95, "isotope": "137Ba", "quadrupole_coupling_size_MHz": 10.1, "highest_NQR_line_MHz": 5.79}, "Zn1": {"Vzz_1e21_V_per_m2": 3.02, "asymmetry": 0.41, "isotope": "67Zn", "quadrupole_coupling_size_MHz": 8.9, "highest_NQR_line_MHz": 2.59}, "Zn2": {"Vzz_1e21_V_per_m2": 2.45, "asymmetry": 0.09, "isotope": "67Zn", "quadrupole_coupling_size_MHz": 7.22, "highest_NQR_line_MHz": 2.16}, "Ga": {"Vzz_1e21_V_per_m2": 4.06, "asymmetry": 0.13, "Vzz_axis": "along b (towards a neighbouring Ga)", "isotope": "69Ga", "quadrupole_coupling_size_MHz": 16.8, "highest_NQR_line_MHz": 8.43}}}, "ground_state": {"method": "r²SCAN", "program": "dft", "energy_above_hull_meV_per_atom": 92, "magnetic_order": "none"}, "notes_on_the_results": {"notes": ["By Löwdin's projections, Ga's p orbital along the axis of Vzz holds 0.89 electrons, and the two across it 0.98 each on average. These counts move charge from anions to cations, so they compare only between sites with like neighbours, and to about 0.03 electron. In our tests an imbalance of under 0.2 electron followed the gradient poorly.", "At Ba, Zn1 and Zn2, a coarser mesh of k-points may change the gradient by up to a quarter, or by 0.04 × 10²¹ V/m² where it is small.", "Where the asymmetry is near 1, Vzz's sign and axis say little."]}, "run_times": {"this_property": ["r²SCAN single point with electric field gradients, 2 runs (7 atoms): 13 s (1,350 k-points) and 21 s (2,940 k-points) on 16 vCPUs (AMD EPYC).", "r²SCAN single point (7 atoms, 672 k-points): 18 s on 4 vCPUs (AMD EPYC).", "Together these used 10 vCPU-minutes."]}}